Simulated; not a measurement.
{"formula": "WCoNi2", "space_group": "I-4m2", "property": "Bader charges", "method": {"name": "r²SCAN, with Bader's analysis of the density", "program": "our DFT code", "known_error": "In our tests on over 100 crystals, our DFT code's and VASP's mean charges of an element differed by 0.01 e in the median, and by about 0.3 e at most, in perchlorates, where our DFT code's match a calculation with all the electrons."}, "notes": ["A Bader charge is not an oxidation state: in a salt it's usually smaller, and in an alloy it also counts how the atoms share the space.", "Our own script averages the atoms' charges, and gives any maximum of the density on a bond between two like atoms of a non-metal or metalloid to those atoms.", "Electrons between the atoms, as in an electride, count as an atom's unless the density has a maximum there.", "The values leave out spin–orbit coupling.", "The remaining notes are on the crystal's structure and ground state.", "r²SCAN puts the magnetic metals Cr, Fe and Co too low in energy beside many of their compounds, so one that has been made can seem unstable, most of all where that element is among its competing phases.", "r²SCAN can give a metal moments that are too large, or that the real one lacks, and can choose the wrong order."], "values": {"mean_charges_e": {"W": 0.76, "Co": -0.16, "Ni": -0.3}, "mean_basin_volumes_Å3": {"W": 13.6, "Co": 10.9, "Ni": 10.9}}, "structure": {"cell": {"a": 3.594, "c": 7.171}, "sites": [["W", "2a", 0, 0, 0], ["Co", "2c", 0, 0.5, 0.25], ["Ni", "2b", 0, 0, 0.5], ["Ni", "2d", 0, 0.5, 0.75]], "relaxed_in": "r²SCAN", "starting_structure": "a calculated one from the Alexandria database"}, "ground_state": {"method": "r²SCAN", "program": "our DFT code", "energy_above_hull_meV_per_atom": 61, "magnetic_order": "antiferromagnetic"}, "run_times": {"this_property": ["Our DFT code, r²SCAN single point with Bader charges (8 atoms, 968 k-points, spin-polarised): 3.9 min on 4 vCPUs (AMD EPYC)."]}}